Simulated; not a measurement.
{"formula": "Mg6AuSn", "space_group": "P4/mmm", "property": "Mössbauer parameters", "of": {"nucleus": "119Sn"}, "method": {"name": "r²SCAN", "program": "dft", "known_error": "In our tests its isomer shifts missed 27 measured ones by 0.12 mm/s on average, and its splittings were typically a quarter off, and too large for tin(II)."}, "notes": ["The parameters are for atoms at rest. Velocities are for the γ ray of 23.87 keV. The splitting has the sign of eQVzz, for the excited level's tabulated quadrupole moment Q of −132 mb (Stone, IAEA, INDC(NDS)-0833, 2021).", "The isomer shift is against CaSnO₃ or SnO₂, from the density at the nucleus by a straight line that is fitted to the measured shifts of 27 sites. How well it ranks similar crystals hasn't been tested.", "Spin–orbit coupling is left out, which can move the gradients at and beside Au and Sn. In our tests it moved some heavy elements' by next to nothing, and Bi's in Bi₂Se₃ by over half."], "values": {"sites": {"Sn": {"isomer_shift_mm_per_s": 2.06, "quadrupole_splitting_mm_per_s": -0.58, "Vzz_1e21_V_per_m2": 7.0, "asymmetry": 0, "Vzz_axis": "along c"}}}, "structure": {"cell": {"a": 4.333, "c": 8.724}, "sites": [["Mg", "1a", 0, 0, 0], ["Mg", "1b", 0, 0, 0.5], ["Mg", "4i", 0, 0.5, 0.2354], ["Au", "1c", 0.5, 0.5, 0], ["Sn", "1d", 0.5, 0.5, 0.5]], "relaxed_in": "r²SCAN", "starting_structure": "a calculated one from the Alexandria database"}, "ground_state": {"method": "r²SCAN", "program": "dft", "energy_above_hull_meV_per_atom": 82, "magnetic_order": "none"}, "notes_on_the_results": {"notes": ["By Löwdin's projections, Sn's valence shell holds 1.81 s and 4.26 p electrons, of which the p orbital along the axis of Vzz holds 1.38 electrons, and the two across it 1.44 each on average. These counts move charge from anions to cations, so they compare only between sites with like neighbours, and to about 0.03 electron. In our tests an imbalance of under 0.2 electron followed the gradient poorly. In a few test crystals an s electron was worth about +3.6 mm/s of shift, and a p electron −0.4."]}, "run_times": {"this_property": ["r²SCAN single point with electric field gradients (8 atoms, 2,352 k-points): 10 s on 16 vCPUs (AMD EPYC).", "r²SCAN single point with electric field gradients (8 atoms, 1,152 k-points): 16 s on 4 vCPUs (AMD EPYC).", "r²SCAN single point (8 atoms, 512 k-points): 14 s on 4 vCPUs (AMD EPYC).", "Together these used 4.7 vCPU-minutes."]}}